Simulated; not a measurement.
{"formula": "C14H16N4O3", "space_group": "P-1", "property": "spin–orbit splittings at the band edges", "method": {"name": "r²SCAN with spin–orbit coupling", "program": "dft", "known_error": "In our tests on 11 semiconductors with no atom heavier than tellurium, r²SCAN's split-off energies were typically 5% under the measured ones (in Carrier and Wei, arXiv:cond-mat/0403409), while its gaps are usually too narrow, and its spin splittings have had only one test against measurement (Sakano et al., arXiv:1205.3005)."}, "notes": ["The bands, and so the gap, were made self-consistent with spin–orbit coupling, with no atom moved.", "The crystal has an inversion, which with time reversal keeps every level twofold, so no band's spins are split.", "Coordinates of k are in the reciprocal axes of the conventional cell.", "The remaining notes are on the crystal's structure and ground state.", "In a crystal of molecules, the gap in r²SCAN+rVV10 was typically 35 to 45% narrower than by G₀W₀ in our tests."], "structure": {"cell": {"a": 6.795, "b": 9.956, "c": 10.382, "alpha": 104.43, "beta": 113.84, "gamma": 88.8}, "sites": [["C", "2i", 0.0024, 0.1569, 0.1861], ["C", "2i", 0.1151, 0.7292, 0.2132], ["C", "2i", 0.1602, 0.629, 0.303], ["C", "2i", 0.1597, 0.4904, 0.2394], ["C", "2i", 0.2103, 0.6758, 0.4566], ["C", "2i", 0.2116, 0.2458, 0.2373], ["C", "2i", 0.2461, 0.427, 0.4599], ["C", "2i", 0.2511, 0.5681, 0.5313], ["C", "2i", 0.3052, 0.5954, 0.6816], ["C", "2i", 0.3304, 0.3655, 0.6708], ["C", "2i", 0.358, 0.1184, 0.6726], ["C", "2i", 0.4089, 0.1519, 0.9211], ["C", "2i", 0.4286, 0.2965, 0.8999], ["C", "2i", 0.4649, 0.0568, 0.8025], ["H", "2i", 0.0337, 0.8486, 0.7219], ["H", "2i", 0.0188, 0.0512, 0.1315], ["H", "2i", 0.129, 0.8017, 0.8919], ["H", "2i", 0.1221, 0.454, 0.1238], ["H", "2i", 0.1671, 0.8627, 0.3922], ["H", "2i", 0.2456, 0.2509, 0.1446], ["H", "2i", 0.1893, 0.0765, 0.6074], ["H", "2i", 0.2432, 0.1248, 0.9029], ["H", "2i", 0.3464, 0.2052, 0.3136], ["H", "2i", 0.3157, 0.7025, 0.7435], ["H", "2i", 0.3237, 0.3685, 0.9322], ["H", "2i", 0.3602, 0.9365, 0.1639], ["H", "2i", 0.4058, 0.6542, 0.041], ["H", "2i", 0.4052, 0.9483, 0.7743], ["H", "2i", 0.4404, 0.1027, 0.5997], ["H", "2i", 0.4841, 0.8541, 0.9695], ["O", "2i", 0.0684, 0.6964, 0.0821], ["O", "2i", 0.1285, 0.8615, 0.2858], ["O", "2i", 0.2186, 0.8023, 0.5214], ["N", "2i", 0.2031, 0.3914, 0.3127], ["N", "2i", 0.2833, 0.3262, 0.5267], ["N", "2i", 0.346, 0.4993, 0.7527], ["N", "2i", 0.3675, 0.2671, 0.7419]], "relaxed_in": "r²SCAN+rVV10", "starting_structure": "a measured one from the Crystallography Open Database"}, "values": {"r²SCAN_gap_without_the_coupling_eV": 2.54, "r²SCAN_gap_with_the_coupling_eV": 2.54, "valence_top_at": "near k = (−0.17, 0.42, 0.21)", "conduction_bottom_at": "zone-boundary point k = (0, 0.5, 0)", "valence_spin_splitting_meV": 0, "valence_spin_splitting_coefficient_α_eV_Å": 0, "conduction_spin_splitting_meV": 0, "conduction_spin_splitting_coefficient_α_eV_Å": 0}, "ground_state": {"method": "r²SCAN+rVV10", "program": "dft", "energy_above_hull_meV_per_atom": 162, "magnetic_order": "none"}, "notes_on_the_results": {"notes": ["Without the coupling, neither edge is a threefold level that lies clear of the other bands, so no split-off energy is given.", "The remaining notes are on the crystal's structure and ground state.", "Its volume ends 8% smaller than in the measured structure from which it began. The calculation leaves out thermal and zero-point expansion."]}, "run_times": {"this_property": ["r²SCAN single point, 2 runs (74 atoms): 9 s (16 k-points) and 41 s (72 k-points) on 16 vCPUs.", "r²SCAN single point with band energies, 2 runs (74 atoms, 16 k-points): 12 s (bands at 16 k-points) and 20 s (bands at 78 k-points) on 16 vCPUs (AMD EPYC).", "r²SCAN+SOC single point with band energies (74 atoms, 16 k-points, with a search for the band edges over many further k-points): 27 s on 16 vCPUs (AMD EPYC).", "Together these used 29 vCPU-minutes."]}}